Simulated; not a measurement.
{"formula": "WFe4Ni15", "space_group": "P4/mmm", "property": "relaxed structure and formation energy", "method": {"name": "r²SCAN", "program": "dft", "known_error": "On magnetic metals in our tests, it missed measured formation enthalpies by 0.08 eV per atom and volumes by 2% on average. Its competing phases and elements may have used any of our builds. Put on one zero, their energies agreed within 0.13 meV per atom in nine of ten, but about one magnetic run in fifty ended in another state."}, "notes": ["A learned potential took the relaxation's first steps, and DFT finished it. No distortion of lower symmetry was looked for, except any that an order of spins or orbitals brings, so the crystal may be unstable against one.", "The values with spin–orbit coupling rest on a further run, with no atom moved and the spins started along c. All the others leave it out.", "The hull is built from a list of measured and predicted phases of these elements, in the same method. Most of those were relaxed by a learned potential and then loosely by DFT, which in a few left the potential's cell as it was.", "In our tests the cohesive energies of 22 transition metals missed by 0.4 eV per atom on average, and a compound carries its elements' errors in proportion.", "The states at the Fermi level are averaged over about 0.1 eV.", "A label such as Fe1 counts that element's sites, in the structure's order.", "The formation energy is relative to bcc W, ferromagnetic bcc Fe and ferromagnetic fcc Ni.", "Our list of phases has no other structure of this formula, so none was compared.", "r²SCAN puts the magnetic metals Cr, Fe and Co too low in energy beside many of their compounds, so one that has been made can seem unstable, most of all where that element is among its competing phases. In our tests, the formation energies of CoSb, Co₂P, Zr₂Co, HfCo₂, FeGe, FeSi and Cr₃Si lay about 0.1 to 0.2 eV per atom above measured ones, but those of Pt's alloys with Cr or Fe (CrPt₃, FePt, FePt₃ and Fe₃Pt) lay about as far below.", "r²SCAN can give a metal moments that are too large, or that the real one lacks, and can choose the wrong order."], "caution": "Some of these results are doubtful; see the notes after them.", "structure": {"cell": {"a": 3.531, "c": 17.674}, "sites": [["W", "1a", 0, 0, 0], ["Fe", "2g", 0, 0, 0.2054], ["Fe", "2g", 0, 0, 0.4013], ["Ni", "1c", 0.5, 0.5, 0], ["Ni", "2e", 0, 0.5, 0.5], ["Ni", "2h", 0.5, 0.5, 0.2022], ["Ni", "2h", 0.5, 0.5, 0.4009], ["Ni", "4i", 0, 0.5, 0.1023], ["Ni", "4i", 0, 0.5, 0.3021]], "relaxed_in": "r²SCAN", "before_relaxation": {"source": "a calculated one from the Alexandria database", "space_group": "P4/mmm", "cell": {"a": 3.569, "c": 17.782}, "sites": [["W", "1a", 0, 0, 0], ["Fe", "2g", 0, 0, 0.2058], ["Fe", "2g", 0, 0, 0.4016], ["Ni", "1c", 0.5, 0.5, 0], ["Ni", "2e", 0, 0.5, 0.5], ["Ni", "2h", 0.5, 0.5, 0.2022], ["Ni", "2h", 0.5, 0.5, 0.401], ["Ni", "4i", 0, 0.5, 0.1021], ["Ni", "4i", 0, 0.5, 0.302]]}}, "values": {"formation_energy_eV_per_atom": -0.091, "energy_above_hull_meV_per_atom": 26, "cohesive_energy_eV_per_atom": 4.91, "band_gap_eV": 0.0, "states_at_fermi_level_per_eV_per_atom": 0.59, "unenhanced_sommerfeld_coefficient_mJ_per_K2_per_mol_of_atoms": 1.38, "density_g_per_cm3": 9.7, "volume_Å3_per_atom": 11.02, "magnetic_order": "antiferromagnetic", "kind_of_order_is_decided_in_this_method": false, "net_moment_μB_per_formula_unit": 0.0, "formation_energy_with_spin_orbit_eV_per_atom": -0.09, "band_gap_with_spin_orbit_eV": 0.0, "states_at_fermi_level_with_spin_orbit_per_eV_per_atom": 0.59, "dimensions_of_bonding": 3, "is_polar": false, "nearest_neighbours_Å": {"Fe–Ni": 2.46, "Ni–Ni": 2.48, "W–Ni": 2.5}, "neighbours": {"W": "12 Ni (4 at 2.50 and 8 at 2.53 Å) [cuboctahedron]", "Fe1 and Fe2": "12 Ni at 2.46 to 2.54 Å [cuboctahedron]", "Ni1": "4 W at 2.50 Å and 8 Ni at 2.53 Å [cuboctahedron]", "Ni2, Ni3, Ni4 and Ni6": "4 Fe at 2.46 to 2.50 Å and 8 Ni at 2.48 to 2.50 Å [cuboctahedron]", "Ni5": "8 Ni (6 at 2.50 and 2 at 2.53 Å), 2 W at 2.53 Å and 2 Fe at 2.54 Å [cuboctahedron]"}, "shortest_distances_of_other_pairs_Å": {"Fe–Fe": 3.46, "W–W": 3.53, "W–Fe": 3.63}, "lowest_mixture_of_other_formulas": [{"formula": "FeNi3", "space_group": "Pm-3m", "share_of_atoms": 0.8, "formation_energy_eV_per_atom": -0.13, "structure_is_from": "the Materials Project"}, {"formula": "WNi3", "space_group": "Pmmn", "share_of_atoms": 0.2, "formation_energy_eV_per_atom": -0.068, "structure_is_by_analogy": true}], "energy_above_that_mixture_meV_per_atom": 26}, "notes_on_the_results": {"notes": ["The magnetic order is undecided, since the lowest states are too close to rank with confidence."]}, "run_times": {"relaxation_and_ground_state": ["The learned potential PET-OMat, first guess at the structure, which DFT may not use (20 atoms): 8 s on 4 vCPUs (AMD EPYC).", "r²SCAN single point, 2 runs (20 atoms): 34 s (256 k-points, light settings) and 40 s (50 k-points, spin-polarised) on 4 vCPUs (Intel Xeon).", "r²SCAN single point, 31 runs (spin-polarised): from 16 s (20 atoms, 256 k-points, light settings) to 6.0 min (80 atoms, 64 k-points, light settings) on 16 vCPUs (Intel Xeon), summing to 51 min.", "r²SCAN relaxation (20 atoms, 256 k-points, spin-polarised, 4 steps): 33 s on 16 vCPUs (Intel Xeon).", "r²SCAN single point with band energies (40 atoms, 484 k-points, bands at 92 k-points, spin-polarised): 5.5 min on 16 vCPUs (Intel Xeon).", "r²SCAN single point with density of states (40 atoms, 64 k-points, 512-point k-mesh for the density of states, spin-polarised): 2.5 min on 16 vCPUs (Intel Xeon).", "r²SCAN+SOC single point with density of states (40 atoms, 64 k-points, 512-point k-mesh for the density of states): 12 min on 16 vCPUs (Intel Xeon).", "Together these used 19 vCPU-hours."]}}